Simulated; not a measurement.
{"formula": "Eu2GeO5", "space_group": "C2/c", "property": "Bader charges", "method": {"name": "r²SCAN, with Bader's analysis of the density", "program": "our DFT code", "known_error": "In our tests on over 100 crystals, our DFT code's and VASP's mean charges of an element differed by 0.01 e in the median, and by about 0.3 e at most, in perchlorates, where our DFT code's match a calculation with all the electrons."}, "notes": ["Sites are numbered by element in the order of the structure's list, and are given only where an element's atoms differ by 0.05 e or more.", "A Bader charge is not an oxidation state: in a salt it's usually smaller, and in an alloy it also counts how the atoms share the space.", "Our own script averages the atoms' charges, and gives any maximum of the density on a bond between two like atoms of a non-metal or metalloid to those atoms.", "The remaining notes are on the crystal's structure and ground state.", "r²SCAN puts Eu's filled 4f levels too high, which narrows the gap of a compound of divalent Eu or closes it, and its volume can be 5% too small. It also binds trivalent Eu too weakly, by about 0.6 eV for each Eu atom beyond its usual error, in our test against measurement.", "Beside the open 4f shell of trivalent Ce, Eu or Yb, the gap in r²SCAN usually opens at the 4f levels, and was 4 to 8 times too narrow in our tests on five oxides.", "r²SCAN can choose the wrong magnetic order, or give one to a crystal that really has none."], "caution": "Some of these results are doubtful; see the notes after them.", "values": {"mean_charges_e": null}, "structure": {"cell": {"a": 15.013, "b": 6.979, "c": 10.739, "beta": 121.86}, "sites": [["Eu", "8f", 0.0362, 0.244, 0.4666], ["Eu", "8f", 0.1401, 0.1219, 0.8363], ["Ge", "8f", 0.1826, 0.4104, 0.3091], ["O", "8f", 0.0152, 0.0942, 0.8944], ["O", "8f", 0.0848, 0.5002, 0.1382], ["O", "8f", 0.1172, 0.2088, 0.3231], ["O", "8f", 0.199, 0.148, 0.6743], ["O", "8f", 0.2021, 0.4256, 0.9443]], "relaxed_in": "r²SCAN", "starting_structure": "a guess, made by putting other elements into another crystal's structure, and relaxing or resizing it with learned potentials"}, "ground_state": {"method": "r²SCAN", "program": "our DFT code", "energy_above_hull_meV_per_atom": 24, "magnetic_order": "antiferromagnetic"}, "notes_on_the_results": {"notes": ["A run for this analysis departs from the ground state's: the energy differs by over 25 meV per atom and a moment differs by 5.98 μB. So one of the two isn't converged, or they are in different states. For that reason its figures, which follow, don't count as the crystal's values.", "Bader charges, in e, as each element's mean: Eu +2.13, Ge +2.44 and O −1.34.", "Where an element's atoms differ, their charges by site are: O1 −1.32, O2 −1.34, O3 −1.36, O4 −1.34 and O5 −1.34.", "The atoms' regions have mean volumes, in Å³, of: Eu 15.7, Ge 8.0 and O 16.0.", "The remaining notes are on the crystal's structure and ground state.", "The crystal lies 24 meV per atom above another structure of this formula, one built by analogy with a form of Y₂GeO₅, in space group Pnma.", "Another structure of this formula, one from the Materials Project in space group P2_1/c, lies 21 meV per atom below the crystal.", "Its Eu has a moment of about 6 μB, which marks it as trivalent, or nearly so. The real trivalent ion has no moment in its ground state, since its orbital moment, which is left out here, cancels its spin. r²SCAN also puts its one empty majority-spin 4f level at or just above the Fermi level, which closes any real gap or makes it far too narrow.", "In its magnetic order, a distortion strains the crystal by up to 0.5% and shifts atoms by up to 0.05 Å, which is averaged out in the structure that is given."]}, "run_times": {"this_property": ["Our DFT code, r²SCAN single point with Bader charges, with its SCF unconverged (64 atoms, 50 k-points, spin-polarised): 26 min on 16 vCPUs (Intel Xeon).", "Our DFT code, r²SCAN single point with Bader charges (64 atoms, 50 k-points, spin-polarised): 4.1 h on 32 vCPUs (Intel Xeon).", "Together these used 139 vCPU-hours."]}}